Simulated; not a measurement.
{"formula": "ScNi2Zn", "space_group": "I4/mmm", "property": "plasma frequency and Fermi velocity", "method": {"name": "r²SCAN", "program": "The DFT code and BoltzTraP2 26.3.1", "known_error": "In our tests on 28 metals, its plasma frequencies missed the measured ones by 13% in the median and were mostly too high, most of all in the magnets Fe and FeSn, at 1.7 and 2.6 times the measured."}, "notes": ["BoltzTraP2 interpolated the bands from 349 irreducible k-points. The sums over the Fermi surface are at 300 K, without spin–orbit coupling. The plasma frequency is Drude's, unscreened. All electrons are taken to have one mean free path λ, which isn't calculated. Correlations that make electrons heavier are left out."], "values": {"plasma_frequency_eV": 6.14, "rms_fermi_velocity_1e5_m_per_s": 5.37, "resistivity_times_mean_free_path_1e-16_ohm_m2": 7.24, "lowest_plasma_frequency_eV": 6.12, "highest_plasma_frequency_eV": 6.2, "resistivity_times_mean_free_path_along_best_axis_1e-16_ohm_m2": 7.22, "resistivity_times_mean_free_path_along_worst_axis_1e-16_ohm_m2": 7.27}, "structure": {"cell": {"a": 4.216, "c": 6.014}, "sites": [["Sc", "2a", 0, 0, 0], ["Ni", "4d", 0, 0.5, 0.25], ["Zn", "2b", 0, 0, 0.5]], "relaxed_in": "r²SCAN", "starting_structure": "a calculated one from the Alexandria database"}, "ground_state": {"method": "r²SCAN", "program": "dft", "energy_above_hull_meV_per_atom": 49, "magnetic_order": "none", "kind_of_order_is_decided_in_this_method": false}, "notes_on_the_results": {"notes": ["The plasma frequency is 6.12 eV in the ab plane and 6.20 along c, with a root mean square of 6.14. On their own k-mesh, these sums have 0.67 states per eV and atom at the Fermi level.", "The resistivity times λ is 7.22 × 10⁻¹⁶ Ω m² in the ab plane and 7.27 along c, with a harmonic mean of 7.24.", "The remaining notes are on the crystal's structure and ground state.", "The crystal's structure is within 0.1 Å of space group Fm-3m.", "The crystal's relaxation began in space group Pmmn with 8 atoms in the primitive cell, and ended within 0.03 Å of the higher symmetry of space group I4/mmm."]}, "run_times": {"this_property": ["r²SCAN single point with band energies, 3 runs (4 atoms, 800 k-points): from 10 s (bands at 126 k-points) to 14 s (bands at 320 k-points) on 4 vCPUs (Intel Xeon), summing to 38 s.", "BoltzTraP2, band interpolation and Boltzmann transport, 2 runs (4 atoms, 3 bands): 8 s (349 irreducible k-points) and 9 s (126 irreducible k-points) on 4 vCPUs (AMD EPYC).", "Together these used 3.7 vCPU-minutes."]}}